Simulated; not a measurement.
{"material": "amorphous SiO₂/largely crystalline HfO₂ with an oxide layer of 50% Ca and 50% Ta", "family": "dipole layers between amorphous silica and largely crystalline hafnia", "design": {"dopant": "Ta", "codopant": "Ca", "share": 50}, "added_cations_1e14_per_cm2": {"Ca": 3.63, "Ta": 3.63}, "method": "Learned potentials made this structure. NEP89 quenched the two films, and PET-MAD relaxed them, and then, with every mass set to 25 u, melted the middle of the stack at 5000 K, held it at 3200 K for 4.5 ps, cooled it to 1400 K in 9 ps and then to 100 K, and relaxed it. r²SCAN at 500 eV (PAW, Γ point, dipole correction) then relaxed it for up to 12 steps, towards 0.12 eV/Å. Atoms tagged 0 stayed where the potentials put them, and those tagged 2 moved as one body. The undoped stacks' and crystalline oxides' values were calculated beforehand in the DFT code, with the same PAW files. A threshold shift is the vacuum step of a blank, which is the same stack with a layer of HfO₂, less this stack's.", "check_against_measurements": "This method missed its check: for six elements, differences between mean shifts were 0.32 V off, where 0.25 was allowed and predicting no change gives 0.44. That supports a large change's direction, and not its size. The other quantities are unchecked. No measured shift was compared for Ca.", "limits": "There is no silicon channel, gate metal or fixed charge, and the layer was put at the interface by hand. The potentials have no explicit long-range electrostatics. PET-MAD's energies favour large dipoles more than r²SCAN's do, so it probably exaggerates differences between layers. The slab's free faces can set its gap. The melt's height is fixed by an assumed volume for each oxide, which the added thickness mostly repeats.", "note": "This is one small glass. Its step scatters from glass to glass by 0.6 to 1.2 V, depending on the layer, so only the mean of many is a prediction. A state's shares are as the DFT code divides it among the atoms, and another division would give other shares.", "zero_of_the_shifts": "The blank only adds HfO₂ to HfO₂, which should shift nothing, yet its vacuum step lies 0.26 ± 0.05 V from that of the stack with no layer, for an unknown cause. So the zero of these shifts is unsure by about that much, and those from the blank were mostly more negative than the measured ones.", "threshold_shift_of_all_cells_V": {"mean": -0.554, "standard_error": 0.076, "cells": 128, "mean_from_the_stack_with_no_layer": -0.289}, "r2SCAN": {"vacuum_step_hafnia_less_silica_eV": -1.74, "slab_gap_eV": 3.787, "highest_filled_state_shares": {"O": 0.94, "Si": 0.04, "Hf": 0.0, "Ca": 0.02, "Ta": 0.0}, "lowest_empty_state_shares": {"O": 0.34, "Si": 0.0, "Hf": 0.39, "Ca": 0.01, "Ta": 0.27}, "threshold_shift_V": -0.259, "largest_force_left_eV_per_angstrom": 0.083, "dopants": {"Ca": {"effective_coordination_number": 4.63, "oxygen_bond_angstrom": 2.293, "share_of_its_oxygens_on_Si": 0.29, "share_of_its_oxygens_on_Hf": 0.65}, "Ta": {"effective_coordination_number": 4.71, "oxygen_bond_angstrom": 1.932, "share_of_its_oxygens_on_Si": 0.0, "share_of_its_oxygens_on_Hf": 0.76}}, "Si_O_Si_bridges": 45, "oxygens_on_one_Si": 6, "O_O_bonds": 0}, "HSE06_on_that_structure": {"vacuum_step_hafnia_less_silica_eV": -1.844, "slab_gap_eV": 4.919}, "structure_from_the_learned_potentials": {"cell_angstrom": [10.5, 10.5, 29.0], "elements": "O O O O Si O O Si O O O Si O O Si O O Si O O O O O O O O O O Si O Si O Si O O Si O Si O O O O Si O Si O O Si O O Si Si Si O O Si O O O O O Si Si O Si Si O Si Si Si O O O O O O O O O O O Hf Hf O Hf Hf O O O O O O O O O O O O O Hf O Hf O Hf O O O Hf O O O O Hf O O O O O Hf O Hf O Hf Hf Hf Hf Hf Hf Hf Hf O O O Hf Hf O O Hf O O O Hf O Hf O O Ca O Ta O O O O O O O Ta Ca Ca Ta O O O Ta O Ca", "tags": "1011110101001111001100110100100110001000100101010101011100000001010010011121111122212121112221212222221212111222111122121121111121221222222211121111111111111111111111", "positions_angstrom": [[1.198, 1.886, 9.845], [8.316, 8.392, 5.29], [4.823, 4.457, 11.968], [1.128, 0.278, 11.888], [1.225, 1.868, 11.5], [8.706, 4.77, 12.043], [6.318, 6.711, 5.112], [4.732, 4.914, 13.604], [1.421, 1.264, 5.365], [6.635, 0.559, 9.986], [6.534, 1.057, 5.79], [5.37, 5.598, 5.803], [4.739, 9.319, 10.108], [4.355, 5.094, 9.426], [8.801, 8.818, 11.243], [10.373, 2.671, 12.002], [9.181, 1.003, 5.432], [1.27, 0.757, 8.662], [8.387, 10.248, 11.846], [7.846, 2.337, 11.462], [0.269, 9.429, 5.566], [5.67, 9.144, 5.598], [8.051, 7.454, 11.973], [3.284, 7.431, 8.969], [2.613, 5.385, 7.406], [6.687, 5.64, 10.574], [7.86, 4.992, 7.968], [8.038, 2.604, 7.148], [5.089, 5.53, 10.792], [3.978, 0.631, 5.566], [2.709, 4.539, 6.022], [9.154, 6.199, 9.904], [3.751, 8.11, 10.382], [3.137, 3.019, 6.319], [5.168, 0.045, 7.864], [8.206, 8.943, 8.19], [1.174, 9.826, 9.423], [0.126, 0.5, 5.949], [1.202, 4.577, 5.43], [2.591, 0.856, 7.736], [2.362, 2.546, 12.378], [9.595, 8.329, 7.612], [6.825, 8.054, 5.873], [4.566, 6.994, 11.236], [2.78, 1.459, 6.234], [4.16, 1.398, 10.078], [8.992, 4.563, 5.628], [8.131, 5.994, 11.143], [10.44, 6.802, 5.638], [5.247, 3.539, 14.342], [10.389, 5.257, 6.111], [1.18, 9.437, 10.999], [3.793, 6.082, 8.247], [10.367, 8.544, 11.355], [9.372, 3.642, 9.747], [7.211, 0.839, 11.454], [3.939, 5.173, 5.134], [8.042, 10.459, 7.625], [7.034, 8.044, 7.502], [0.086, 0.824, 7.561], [4.993, 6.322, 7.204], [9.786, 8.22, 5.996], [7.77, 4.099, 6.618], [8.188, 8.788, 9.769], [9.235, 4.966, 8.837], [5.088, 0.288, 9.469], [6.305, 4.276, 5.96], [5.329, 0.082, 6.241], [9.089, 3.332, 11.315], [7.97, 1.132, 6.513], [10.423, 5.112, 7.745], [2.473, 8.529, 11.274], [7.493, 9.088, 19.8], [6.621, 6.685, 18.593], [5.77, 7.069, 23.834], [9.922, 7.193, 20.278], [4.58, 3.558, 20.297], [4.026, 9.197, 18.258], [2.25, 2.301, 18.758], [1.582, 7.151, 18.932], [8.533, 1.817, 22.072], [1.813, 8.814, 23.461], [4.399, 0.065, 22.361], [8.599, 8.928, 14.138], [9.646, 3.567, 22.361], [5.663, 5.264, 19.744], [5.811, 5.312, 21.878], [2.098, 4.702, 19.515], [3.267, 5.3, 13.985], [7.104, 3.841, 19.652], [8.212, 7.063, 23.887], [2.96, 0.065, 23.885], [3.284, 5.316, 22.073], [0.632, 9.663, 15.082], [0.519, 7.067, 23.833], [2.215, 5.485, 17.012], [5.77, 3.565, 23.836], [0.562, 8.813, 21.876], [2.961, 3.565, 23.888], [1.812, 5.315, 23.46], [8.212, 0.064, 23.885], [7.065, 8.814, 23.462], [9.822, 10.433, 20.034], [1.813, 1.813, 23.461], [7.534, 1.341, 18.704], [0.561, 5.316, 21.874], [6.352, 9.493, 17.535], [0.645, 8.796, 19.72], [10.089, 3.458, 20.113], [3.283, 1.816, 22.072], [8.535, 8.814, 22.072], [8.532, 5.316, 22.071], [4.738, 9.682, 16.314], [4.675, 7.026, 20.265], [2.788, 0.388, 16.725], [1.902, 10.469, 19.922], [8.211, 3.566, 23.888], [5.811, 1.807, 21.879], [3.428, 0.574, 18.738], [0.56, 1.806, 21.877], [5.395, 3.008, 16.28], [4.878, 0.163, 20.184], [7.063, 1.813, 23.463], [5.634, 8.674, 19.519], [0.598, 1.662, 19.756], [0.31, 5.447, 19.693], [7.947, 6.077, 17.265], [7.024, 7.575, 14.0], [4.398, 3.566, 22.365], [6.062, 2.113, 19.819], [2.961, 7.064, 23.886], [5.811, 8.813, 21.878], [10.379, 1.412, 17.908], [9.649, 0.066, 22.359], [7.064, 5.315, 23.463], [3.283, 8.815, 22.071], [0.52, 3.567, 23.83], [4.398, 7.067, 22.362], [5.771, 0.066, 23.834], [0.52, 0.065, 23.833], [8.157, 6.773, 15.375], [8.232, 10.026, 18.288], [9.559, 5.276, 18.086], [9.649, 7.066, 22.359], [9.075, 10.395, 16.32], [3.294, 8.13, 16.068], [7.359, 0.348, 14.553], [5.873, 8.927, 14.8], [9.617, 8.578, 15.695], [6.193, 0.786, 12.675], [3.347, 3.194, 16.296], [5.887, 6.043, 13.708], [4.769, 4.714, 17.951], [0.781, 9.113, 17.634], [4.863, 1.99, 18.188], [7.142, 4.174, 16.72], [0.846, 0.551, 16.356], [1.962, 3.628, 14.398], [4.493, 2.17, 12.073], [3.03, 4.045, 18.008], [0.438, 7.124, 15.781], [0.698, 2.002, 15.323], [5.571, 1.064, 15.772], [1.868, 7.386, 16.964], [8.8, 8.086, 17.426], [8.72, 3.121, 18.084]]}, "structure_after_r2SCAN": {"cell_angstrom": [10.5, 10.5, 29.0], "elements": "O O O O Si O O Si O O O Si O O Si O O Si O O O O O O O O O O Si O Si O Si O O Si O Si O O O O Si O Si O O Si O O Si Si Si O O Si O O O O O Si Si O Si Si O Si Si Si O O O O O O O O O O O Hf Hf O Hf Hf O O O O O O O O O O O O O Hf O Hf O Hf O O O Hf O O O O Hf O O O O O Hf O Hf O Hf Hf Hf Hf Hf Hf Hf Hf O O O Hf Hf O O Hf O O O Hf O Hf O O Ca O Ta O O O O O O O Ta Ca Ca Ta O O O Ta O Ca", "tags": "1011110101001111001100110100100110001000100101010101011100000001010010011121111122212121112221212222221212111222111122121121111121221222222211121111111111111111111111", "positions_angstrom": [[1.184, 1.882, 9.848], [8.316, 8.392, 5.29], [4.782, 4.379, 11.95], [1.073, 0.262, 11.882], [1.197, 1.848, 11.5], [8.689, 4.761, 12.048], [6.318, 6.711, 5.112], [4.683, 4.821, 13.59], [1.421, 1.264, 5.365], [6.619, 0.581, 9.991], [6.534, 1.057, 5.79], [5.37, 5.598, 5.803], [4.848, 9.206, 10.086], [4.352, 5.079, 9.416], [8.798, 8.789, 11.239], [10.358, 2.673, 11.998], [9.181, 1.003, 5.432], [1.27, 0.757, 8.662], [8.407, 10.234, 11.817], [7.834, 2.325, 11.487], [0.269, 9.429, 5.566], [5.67, 9.144, 5.598], [8.033, 7.443, 11.978], [3.274, 7.418, 8.983], [2.613, 5.385, 7.406], [6.659, 5.62, 10.606], [7.86, 4.992, 7.968], [8.038, 2.604, 7.148], [5.06, 5.488, 10.803], [3.978, 0.631, 5.566], [2.709, 4.539, 6.022], [9.131, 6.191, 9.91], [3.766, 8.081, 10.392], [3.137, 3.019, 6.319], [5.168, 0.045, 7.864], [8.206, 8.943, 8.19], [1.161, 9.823, 9.415], [0.126, 0.5, 5.949], [1.202, 4.577, 5.43], [2.591, 0.856, 7.736], [2.335, 2.501, 12.398], [9.595, 8.329, 7.612], [6.825, 8.054, 5.873], [4.508, 6.934, 11.274], [2.78, 1.459, 6.234], [4.078, 1.226, 10.135], [8.992, 4.563, 5.628], [8.11, 5.984, 11.149], [10.44, 6.802, 5.638], [5.175, 3.446, 14.351], [10.389, 5.257, 6.111], [1.171, 9.427, 10.986], [3.793, 6.082, 8.247], [10.368, 8.512, 11.339], [9.35, 3.638, 9.748], [7.221, 0.819, 11.458], [3.939, 5.173, 5.134], [8.042, 10.459, 7.625], [7.034, 8.044, 7.502], [0.086, 0.824, 7.561], [4.993, 6.322, 7.204], [9.786, 8.22, 5.996], [7.77, 4.099, 6.618], [8.179, 8.77, 9.767], [9.235, 4.966, 8.837], [5.089, 0.215, 9.48], [6.305, 4.276, 5.96], [5.329, 0.082, 6.241], [9.068, 3.327, 11.315], [7.97, 1.132, 6.513], [10.423, 5.112, 7.745], [2.505, 8.578, 11.271], [7.327, 9.019, 19.85], [6.425, 6.632, 18.628], [5.61, 7.026, 23.902], [9.772, 7.16, 20.347], [4.403, 3.512, 20.36], [3.855, 9.159, 18.318], [2.054, 2.26, 18.776], [1.412, 7.104, 18.988], [8.373, 1.775, 22.139], [1.653, 8.772, 23.528], [4.239, 0.023, 22.429], [8.425, 8.914, 14.171], [9.486, 3.525, 22.428], [5.474, 5.219, 19.8], [5.651, 5.27, 21.946], [1.918, 4.662, 19.546], [3.222, 5.213, 13.977], [6.913, 3.797, 19.719], [8.052, 7.021, 23.954], [2.8, 0.023, 23.952], [3.124, 5.273, 22.14], [0.434, 9.653, 15.141], [0.359, 7.025, 23.9], [1.988, 5.444, 17.024], [5.61, 3.522, 23.903], [0.402, 8.771, 21.943], [2.8, 3.522, 23.956], [1.652, 5.272, 23.528], [8.051, 0.022, 23.952], [6.905, 8.772, 23.529], [9.663, 10.381, 20.098], [1.653, 1.77, 23.528], [7.362, 1.292, 18.796], [0.401, 5.273, 21.942], [6.184, 9.468, 17.592], [0.502, 8.751, 19.793], [9.925, 3.416, 20.174], [3.123, 1.774, 22.139], [8.375, 8.772, 22.139], [8.372, 5.274, 22.138], [4.579, 9.615, 16.362], [4.507, 6.987, 20.336], [2.592, 0.342, 16.782], [1.741, 10.446, 19.986], [8.051, 3.524, 23.956], [5.651, 1.765, 21.946], [3.251, 0.536, 18.778], [0.4, 1.764, 21.944], [5.213, 2.954, 16.316], [4.7, 0.132, 20.244], [6.903, 1.771, 23.53], [5.463, 8.628, 19.579], [0.424, 1.614, 19.812], [0.132, 5.41, 19.757], [7.767, 6.045, 17.312], [6.885, 7.542, 14.003], [4.238, 3.524, 22.432], [5.871, 2.06, 19.884], [2.8, 7.022, 23.953], [5.651, 8.77, 21.946], [10.177, 1.363, 17.973], [9.489, 0.024, 22.427], [6.903, 5.272, 23.53], [3.123, 8.773, 22.139], [0.36, 3.525, 23.898], [4.238, 7.025, 22.429], [5.61, 0.024, 23.902], [0.359, 0.023, 23.9], [7.972, 6.768, 15.425], [8.06, 9.98, 18.358], [9.366, 5.247, 18.158], [9.489, 7.023, 22.427], [8.878, 10.368, 16.369], [3.115, 8.079, 16.128], [7.185, 0.316, 14.626], [5.715, 8.847, 14.858], [9.421, 8.546, 15.745], [6.187, 0.725, 12.668], [3.193, 3.156, 16.306], [5.843, 5.948, 13.689], [4.55, 4.69, 18.014], [0.613, 9.074, 17.697], [4.688, 1.95, 18.24], [6.947, 4.139, 16.786], [0.657, 0.536, 16.41], [1.852, 3.586, 14.388], [4.458, 2.082, 12.088], [2.819, 4.024, 18.014], [0.25, 7.116, 15.824], [0.55, 2.0, 15.387], [5.378, 1.005, 15.815], [1.677, 7.37, 17.021], [8.624, 8.049, 17.482], [8.525, 3.092, 18.18]]}, "run_times": ["melt and quench of 2 cells with the learned potential PET-MAD, 64 runs (166 atoms): 2,098 to 5,606 s each on 4 vCPUs (AMD EPYC, Intel Xeon).", "r²SCAN relaxation, 128 runs (166 atoms): 123 to 838 s each on 16 vCPUs (AMD EPYC, Intel Xeon).", "HSE06 single point, 4 runs (166 atoms): 647 to 908 s each on 16 vCPUs (AMD EPYC, Intel Xeon)."]}